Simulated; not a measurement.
{"formula": "CuMnBr6", "space_group": "C2/m", "property": "electric field gradients and quadrupole couplings", "method": {"name": "r²SCAN+U+rVV10 (U = 3 eV on Cu and 1.7 eV on Mn)", "program": "dft", "known_error": "In our tests on 74 crystals, none a known magnet or with a U, 83 quadrupole couplings lay typically 10% from the measured ones, but small ones can be far off, and in four salts with nearly degenerate d orbitals Fe's Mössbauer splittings were mostly 1.6 to 3 times too large."}, "notes": ["The gradients are for atoms at rest. Vzz is the tensor's principal value of largest size. A coupling is the size of eQVzz/h, for the isotope's tabulated quadrupole moment Q (Stone, IAEA, INDC(NDS)-0833, 2021). A site's number counts its element's sites in the structure's order.", "The gradients are those of the magnetic state, whose order, uneven filling of the orbitals or slight distortion can give a site a gradient or an asymmetry that the structure's symmetry forbids. Where it makes a site's atoms differ, the largest is given. An NQR line leaves out the hyperfine field of that order, which would split it.", "The remaining notes are on the crystal's structure and ground state.", "In our tests on five chlorides and bromides, the gap in r²SCAN with a U was up to 1.5 eV too narrow.", "r²SCAN+U+rVV10 can choose the wrong magnetic order, or give one to a crystal that really has none.", "Where Cu is beyond divalent, the gap and the moments can be false: r²SCAN with a U gave both to LaCuO₃, whose films are paramagnetic metals (Wang et al., arXiv:2504.07369, 2025)."], "caution": "The crystal's structure or ground state is in some doubt; see the notes after the results.", "values": {"sites": {"Cu": {"Vzz_1e21_V_per_m2": -12.8, "asymmetry": 0.05, "Vzz_axis": "at 89° to its shortest bond (to Br)", "isotope": "63Cu", "quadrupole_coupling_size_MHz": 68.2, "highest_NQR_line_MHz": 34.1}, "Mn": {"Vzz_1e21_V_per_m2": -2.25, "asymmetry": 0.02, "isotope": "55Mn", "quadrupole_coupling_size_MHz": 18.0, "highest_NQR_line_MHz": 5.4}, "Br1": {"Vzz_1e21_V_per_m2": 41.6, "asymmetry": 0.18, "isotope": "79Br", "quadrupole_coupling_size_MHz": 310, "highest_NQR_line_MHz": 156}, "Br2": {"Vzz_1e21_V_per_m2": -38.4, "asymmetry": 0.57, "isotope": "79Br", "quadrupole_coupling_size_MHz": 286, "highest_NQR_line_MHz": 151}}}, "structure": {"cell": {"a": 6.522, "b": 10.861, "c": 6.232, "beta": 98.6}, "sites": [["Cu", "2a", 0, 0, 0], ["Mn", "2c", 0, 0, 0.5], ["Br", "4i", 0.3312, 0, 0.75], ["Br", "8j", 0.1349, 0.1569, 0.2667]], "relaxed_in": "r²SCAN+U+rVV10 (U = 3 eV on Cu and 1.7 eV on Mn)", "starting_structure": "a calculated one from the Alexandria database"}, "ground_state": {"method": "r²SCAN+U+rVV10", "program": "dft", "energy_above_hull_meV_per_atom": 133, "magnetic_order": "ferrimagnetic", "kind_of_order_is_decided_in_this_method": false}, "notes_on_the_results": {"notes": ["By Löwdin's projections, Cu's d orbitals hold 9.54 electrons, and dxy + dx²−y² − (dxz + dyz)/2 − dz² is −0.42, with z along the axis of Vzz. These counts move charge from anions to cations, so they compare only between sites with like neighbours, and to about 0.03 electron. A positive imbalance makes Vzz more positive, but uneven p orbitals, which aren't counted, often outweigh it.", "The remaining notes are on the crystal's structure and ground state.", "The magnetic order is undecided, since the lowest states are too close to rank with confidence.", "The gap depends on the order: in r²SCAN+U+rVV10 and on the same k-points, another state, with opposed spins and no net moment, has a gap that is 0.08 eV wider.", "The electrons with a U may settle in several states, and this is the lowest that a search found in this cell."]}, "run_times": {"this_property": ["r²SCAN+U+rVV10 single point with electric field gradients (8 atoms, 432 k-points, spin-polarised): 30 s on 16 vCPUs (AMD EPYC).", "r²SCAN+U+rVV10 single point (8 atoms, 432 k-points, spin-polarised): 35 s on 16 vCPUs (AMD EPYC).", "Together these used 17 vCPU-minutes."]}}